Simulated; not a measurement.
{"formula": "V2CTe2", "space_group": "P-3m1", "property": "relaxed structure and formation energy", "method": {"name": "r²SCAN+rVV10", "program": "dft", "known_error": "On layered crystals in our tests, it missed measured formation enthalpies by 0.08 eV per atom and volumes by 1.9% on average. Its competing phases and elements may have used any of our builds. Put on one zero, their energies agreed within 0.13 meV per atom in nine of ten, but about one magnetic run in fifty ended in another state."}, "notes": ["The values with spin–orbit coupling rest on a further run, with no atom moved. All the others leave it out.", "The hull is built from a list of measured and predicted phases of these elements, in the same method. Most of those were relaxed by a learned potential and then loosely by DFT, which in a few left the potential's cell as it was.", "In our tests the cohesive energies of 22 transition metals missed by 0.4 eV per atom on average, and a compound carries its elements' errors in proportion.", "The states at the Fermi level are averaged over about 0.1 eV.", "The formation energy is relative to bcc V, graphite and trigonal Te.", "Our list of phases has no other structure of this formula, so none was compared."], "values": {"formation_energy_eV_per_atom": -0.429, "energy_above_hull_meV_per_atom": 150, "cohesive_energy_eV_per_atom": 4.95, "band_gap_eV": 0.0, "states_at_fermi_level_per_eV_per_atom": 0.41, "unenhanced_sommerfeld_coefficient_mJ_per_K2_per_mol_of_atoms": 0.95, "density_g_per_cm3": 7.04, "volume_Å3_per_atom": 17.42, "magnetic_order": "none", "formation_energy_with_spin_orbit_eV_per_atom": -0.425, "band_gap_with_spin_orbit_eV": 0.0, "states_at_fermi_level_with_spin_orbit_per_eV_per_atom": 0.39, "dimensions_of_bonding": 2, "is_polar": false, "nearest_neighbours_Å": {"V–C": 2.12, "V–Te": 2.7}, "neighbours": {"V": "3 C at 2.12 Å, 3 Te at 2.70 Å and 3 V at 2.73 Å [VC₃Te₃ octahedron, angles 74 to 100°]", "C": "6 V at 2.12 Å", "Te": "3 V at 2.70 Å"}, "lowest_mixture_of_other_formulas": [{"formula": "VTe2", "space_group": "Pa-3", "share_of_atoms": 0.6, "formation_energy_eV_per_atom": -0.547, "structure_is_by_analogy": true}, {"formula": "V6C5", "space_group": "P3_112", "share_of_atoms": 0.367, "formation_energy_eV_per_atom": -0.683, "structure_is_from": "the Materials Project"}, {"formula": "C", "share_of_atoms": 0.033}], "energy_above_that_mixture_meV_per_atom": 150}, "structure": {"cell": {"a": 3.247, "c": 9.541}, "sites": [["V", "2d", "1/3", "2/3", 0.1037], ["C", "1a", 0, 0, 0], ["Te", "2d", "1/3", "2/3", 0.6919]], "relaxed_in": "r²SCAN+rVV10", "before_relaxation": {"source": "a guess, made by putting other elements into a known structure and scaling its cell", "space_group": "P-3m1", "cell": {"a": 3.463, "c": 9.296}, "sites": [["V", "2d", "1/3", "2/3", 0.1342], ["C", "1a", 0, 0, 0], ["Te", "2d", "1/3", "2/3", 0.6841]]}}, "notes_on_the_results": {"notes": ["DFT reaches this structure both by itself and after a learned potential has taken the relaxation's first steps. No distortion of lower symmetry was looked for, except any that an order of spins or orbitals brings, so the crystal may be unstable against one.", "Through its 3 C and 3 Te, V shares edges with 9 V, and corners with 3 V (V–C–V 180°).", "The strongest bonds, judged by their lengths, form layers, and the shortest contact between those is Te–Te at 4.11 Å.", "No state is clearly lower than this one, of those found from nine collinear starts."]}, "run_times": {"relaxation_and_ground_state": ["The learned potential PET-OMat, first guess at the structure, which DFT may not use (5 atoms): 9 s on 4 vCPUs (AMD EPYC).", "r²SCAN+rVV10 single point, 7 runs (5 atoms): from 6 s to 12 s (both of those: 576 k-points, spin-polarised, light settings) on 4 vCPUs (AMD EPYC), summing to 57 s.", "r²SCAN+rVV10 single point, 6 runs (10 atoms, 288 k-points, spin-polarised, light settings): 6 to 11 s each on 16 vCPUs (AMD EPYC), summing to 50 s.", "r²SCAN+rVV10 relaxation, 4 runs: from 8 s (5 atoms, 1,125 k-points, 5 steps) to 34 s (10 atoms, 576 k-points, spin-polarised, 4 steps) on 16 vCPUs (AMD EPYC), summing to 62 s.", "r²SCAN+rVV10 relaxation, 4 runs (5 atoms, spin-polarised): from 8 s (225 k-points, 4 steps) to 13 s (192 k-points, 7 steps) on 4 vCPUs (AMD EPYC), summing to 44 s.", "r²SCAN+rVV10 single point with band energies (5 atoms, 576 k-points, bands at 298 k-points): 6 s on 16 vCPUs (AMD EPYC).", "r²SCAN+rVV10 single point with density of states (5 atoms, 225 k-points, 1,800-point k-mesh for the density of states): 11 s on 4 vCPUs (AMD EPYC).", "r²SCAN+rVV10+SOC single point with density of states (5 atoms, 225 k-points, 1,800-point k-mesh for the density of states): 13 s on 16 vCPUs (AMD EPYC).", "Together these used 43 vCPU-minutes."]}}